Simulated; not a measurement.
{"formula": "Ti3Ru2Sn3", "space_group": "P-62m", "property": "optical response and colour of a metal", "method": {"name": "r²SCAN", "program": "dft", "known_error": "In our tests on 21 metals, its reflectance near 633 nm missed the measured one by 4 percentage points in the median, but by 19 to 28 in copper, TiN and AuAl₂, and in an earlier test by 38 in VN."}, "notes": ["The spectrum is that of independent particles, without local fields or spin–orbit coupling. The free electrons' damping isn't calculated, but taken as 0.1 eV. The transitions between bands are smeared by 0.1 eV, and their lifetimes, which would smooth peaks and dips, are left out.", "A reflectance is a flat surface's at normal incidence, and the colour is that of its mirror reflection in daylight. They and ε are means over polarisations. The film is free-standing and has that mean ε, and the sunlight is AM1.5G. The sphere is far smaller than the wavelength, and a value for a range is a mean over photon energy. The dip is the lowest clear local minimum from 390 to 750 nm, and its place is only rough.", "The lowest plasmon is taken as the first energy at which ε₁ rises through zero with an ε₂ under 2, or under 5 if that zero is sharp. The strongest peak of energy loss can lie far higher. Over 8 eV ε₁ often grazes zero, so the plasmon can be many eV wide, and another zero could have counted. Its energy hasn't been tested against measurement.", "The remaining notes are on the crystal's structure and ground state.", "r²SCAN puts grey tin, the reference for Sn, about 0.1 eV per atom too far below white tin, the metal (against the real difference in Mehl et al., arXiv:2010.07168). So a metal's formation energy can be about 0.1 eV too high for each Sn atom, as our fit to measured intermetallics also finds, with a wide scatter. That changes its energy above the hull only where elemental Sn is a competing phase."], "structure": {"cell": {"a": 7.291, "c": 3.082}, "sites": [["Ti", "3f", 0.4014, 0, 0], ["Ru", "2d", "1/3", "2/3", 0.5], ["Sn", "3g", 0.747, 0, 0.5]], "relaxed_in": "r²SCAN", "starting_structure": "a calculated one from the Alexandria database"}, "values": {"unscreened_plasma_energy_of_free_electrons_eV": 2.81, "least_unscreened_plasma_energy_over_polarisations_eV": 2.48, "polarisation_of_plasmon_and_onset": "across c", "lowest_plasmon_eV": 16.89, "interband_onset_eV": null, "reflectance_percent": {"450 nm": 54, "550 nm": 58, "633 nm": 57, "650 nm": 57}, "permittivity_at_633_nm": {"ε1": 5.5, "ε2": 30}, "dip_in_reflectance": {"wavelength_nm": 450, "reflectance_percent": 54}, "interband_ε2": {"0.5 eV": 50, "0.75 eV": 48, "1 eV": 49, "1.25 eV": 43, "1.5 eV": 31, "2 eV": 30, "3 eV": 24, "5 eV": 9.0}, "colour_CIELAB": {"L*": 80, "a*": -2, "b*": 2, "C*": 3}, "sunlight_absorbed_by_an_opaque_piece_percent": 40, "daylight_through_a_10_nm_film_percent": 15, "width_of_hyperbolic_range_eV": 0.0, "absorption_of_a_small_sphere_in_water_um2_per_um3": {"400 to 700 nm": 9.5, "700 to 1350 nm": 3.5}, "mean_interband_ε2_from_800_to_2500_nm": 44}, "ground_state": {"method": "r²SCAN", "program": "dft", "energy_above_hull_meV_per_atom": 99, "magnetic_order": "none"}, "notes_on_the_results": {"notes": ["The free electrons' plasma energy is 2.81 eV (3.0 across c and 2.5 along c). The plasmon is given for light polarised across c, where the crystal conducts best. That polarisation's ε₁ first rises through zero at 0.36 eV, but with an ε₂ of 99 that is too damped to count as a plasmon. The lowest zero that is sharp, or has little loss, is the plasmon at 16.89 eV.", "For light polarised across c, the ε₂ of the transitions between bands is already over 1 at 0.3 eV, the lowest energy that is looked at, so no onset is given. A clear window, in which it stays under 1 just above the plasmon, is looked for only where the plasmon lies under 5 eV.", "At 633 nm, depending on the polarisation, it reflects 54% across c and 64% along c, a contrast of 10 points.", "The absorption of a small sphere of it in water has no strong, clear peak between 0.5 and 5 eV, but rises to 59 μm² per μm³ by 5 eV. The sphere's plasmon needs ε₁ near −3.5 and a small ε₂.", "From 2.03 eV to 2.59 eV, ε₁ is negative for one polarisation and positive for another, and that is the widest of several such stretches. But to count as hyperbolic it has to be larger in size than ε₂ in both, and no such range is 0.05 eV wide. Within that stretch it comes nearest at 2.39 eV, where ε is 3.9 + 29i across c and −3.3 + 26i along c."]}, "run_times": {"this_property": ["r²SCAN single point with independent-particle optics (8 atoms, 504 k-points, 125 bands, k·p interpolation between the k-points): 2.6 min on 4 vCPUs (Intel Xeon)."]}}